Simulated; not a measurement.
{"series": "Loss of iPr from In(iPr)Z2 as a radical, in the gas", "what_changes": "the ligand Z, which stays", "about": "These values are gathered from the members' own records, and the series may have further members that aren't given here. A pair of members is compared in the methods that have both. The methods disagree on it if two put it in opposite orders, each by more than any stated margin, and it's otherwise too close to tell if one is within that margin. Signs are counted likewise. A percentage is null where the mean size is within the margin. Agreement between methods doesn't show that they're right.", "quantities": [{"quantity": "the reaction's enthalpy at 298 K, in kJ/mol", "methods_and_checks": ["Single points, in Gaussian bases, on PBE0-D3(BJ) structures, with shared vibrational and spin–orbit terms. CCSD(T) is in a triple-zeta basis, with MP2's correction to quadruple zeta. A member may never have been made. The check that follows covers only the members that are marked as within it. On 36 measured main-group bond enthalpies (nearly all to H, halogens or alkyls, and none of them to Ga or In), ωB97M-V is off by a mean of 10 kJ/mol (3.1%), and passes the marks that were set beforehand."], "members": [{"member": "InH2(iPr) (Z = H)", "ωB97M-V": 228.0, "PBE0-D3(BJ)": 213.4, "r²SCAN-D4": 197.0, "ωB97M(2)": 233.3, "CCSD(T)": 232.6}, {"member": "InMe2(iPr) (Z = Me)", "ωB97M-V": 225.9, "PBE0-D3(BJ)": 209.7, "r²SCAN-D4": 192.6, "ωB97M(2)": 230.4, "CCSD(T)": 230.1}, {"member": "In(iPr)3 (Z = iPr, isopropyl)", "ωB97M-V": 219.3, "PBE0-D3(BJ)": 200.9, "r²SCAN-D4": 181.5, "ωB97M(2)": 223.6, "CCSD(T)": 221.6}, {"member": "In(iPr)Cl2 (Z = Cl)", "ωB97M-V": 228.9, "PBE0-D3(BJ)": 214.0, "r²SCAN-D4": 198.9, "ωB97M(2)": 235.0, "CCSD(T)": 234.4}], "agreement": {"margin": 4.0, "all methods": {"on_each_member's_sign": {"agree": 4, "disagree": 0}, "on_each_pair's_order": {"agree": 3, "disagree": 0, "too_close_to_tell": 3}}, "PBE0-D3(BJ) against ωB97M-V": {"on_each_member's_sign": {"agree": 4, "disagree": 0}, "on_each_pair's_order": {"agree": 3, "disagree": 0, "too_close_to_tell": 3}, "mean_difference": -16.0, "mean_absolute_difference_as_percent_of_the_mean_size": 7.1, "mean_absolute_difference_in_changes_between_members_as_percent_of_their_mean_size": 41.1}, "r²SCAN-D4 against ωB97M-V": {"on_each_member's_sign": {"agree": 4, "disagree": 0}, "on_each_pair's_order": {"agree": 3, "disagree": 0, "too_close_to_tell": 3}, "mean_difference": -33.0, "mean_absolute_difference_as_percent_of_the_mean_size": 14.6, "mean_absolute_difference_in_changes_between_members_as_percent_of_their_mean_size": 83.2}, "ωB97M(2) against ωB97M-V": {"on_each_member's_sign": {"agree": 4, "disagree": 0}, "on_each_pair's_order": {"agree": 3, "disagree": 0, "too_close_to_tell": 3}, "mean_difference": 5.05, "mean_absolute_difference_as_percent_of_the_mean_size": 2.2, "mean_absolute_difference_in_changes_between_members_as_percent_of_their_mean_size": 20.1}, "CCSD(T) against ωB97M-V": {"on_each_member's_sign": {"agree": 4, "disagree": 0}, "on_each_pair's_order": {"agree": 3, "disagree": 0, "too_close_to_tell": 3}, "mean_difference": 4.15, "mean_absolute_difference_as_percent_of_the_mean_size": 1.8, "mean_absolute_difference_in_changes_between_members_as_percent_of_their_mean_size": 32.4}}}, {"quantity": "the length of the bond that breaks, in Å", "methods_and_checks": ["Relaxed in PBE0-D3(BJ), in the DFT code. On 33 measured gas-phase bond lengths, PBE0-D3(BJ) is off by a mean of 0.009 Å (0.5%), and passes the marks that were set beforehand."], "members": [{"member": "InH2(iPr) (Z = H)", "PBE0-D3(BJ)": 2.181}, {"member": "InMe2(iPr) (Z = Me)", "PBE0-D3(BJ)": 2.191}, {"member": "In(iPr)3 (Z = iPr, isopropyl)", "PBE0-D3(BJ)": 2.198}, {"member": "In(iPr)Cl2 (Z = Cl)", "PBE0-D3(BJ)": 2.164}]}]}